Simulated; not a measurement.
{"formula": "YScO2Se", "space_group": "P2_1/m", "property": "point defect", "of": {"defect": "Mg on Y's site"}, "method": {"name": "DD-RSH-CAM supercell at one k-point, with the atoms held where r²SCAN left them after a search in PBEsol, and corrected for its size", "program": "VASP 6.6.1, with our DFT code for the band gap and the permittivities, and pydefect 0.10.1 for the correction", "known_error": "Four deep acceptors' levels were 0.4 to 1.2 eV deeper than measured."}, "notes": ["Charges from +1 to −1 were calculated, in a supercell of 60 atoms whose images lie 10.1 Å apart. There, at one mean-value k-point, away from Γ, VASP relaxed ten defect structures with PBEsol, and then, with r²SCAN, the best at each charge that the defect held. A relaxation stops, often at its first step in the second functional, once it is predicted to gain under 4 meV more in the first or 8 meV in the second, and that gain is counted. One that runs out of steps may have up to 50 meV left. The size correction (after Kumagai and Oba) uses a static permittivity of 11 to 21 by axis.", "Only the nearest neighbours are listed, so longer bonds may be left out.", "In our tests on nine oxides of Zn, Cd or main-group metals, DD-RSH-CAM's gap was always wider than the measured one, by 0.7 eV on average. So this gap may be too wide, and levels may lie nearer one edge or both than is given.", "The remaining notes are on the crystal's structure and ground state.", "The gap in r²SCAN is typically 20 to 30% too narrow, by our tests."], "values": {"host_band_gap_eV": 3.83, "stable_charges": [0, -1], "further_charges_may_be_stable": true, "transition_levels": [{"charges": "0/-1", "above_valence_band_eV": 0.59, "below_conduction_band_eV": 3.24}]}, "structure": {"cell": {"a": 6.378, "b": 3.935, "c": 7.322, "beta": 110.66}, "sites": [["Y", "2e", 0.1879, 0.25, 0.4343], ["Sc", "2e", 0.1562, 0.25, 0.9269], ["O", "2e", 0.9691, 0.25, 0.1038], ["O", "2e", 0.9861, 0.25, 0.6333], ["Se", "2e", 0.5328, 0.25, 0.2551]], "relaxed_in": "r²SCAN", "starting_structure": "a calculated one from the Alexandria database"}, "ground_state": {"method": "r²SCAN", "program": "our DFT code", "energy_above_hull_meV_per_atom": 5, "magnetic_order": "none"}, "notes_on_the_results": {"notes": ["VASP then ran DD-RSH-CAM on two of the defect's structures and on the perfect cell, with the atoms held. Those are the states that were stable in r²SCAN or might become so, and the hybrid hasn't tested any other charge. The valence-band top is the perfect cell's highest level, moved by r²SCAN's step from its k-point to the true top, and the gap of 3.8 eV is DD-RSH-CAM's by our DFT code. DD-RSH-CAM's share of exact exchange falls from 100% at short range to 19% at long range, which is the inverse of the crystal's electronic permittivity, and is half way between at 0.4 Å.", "As the Fermi level rises through the gap, the defect's charge goes from 0 to −1. (0/−1) lies 0.59 eV above the valence-band top and 3.24 eV below the conduction-band bottom. No positive state was found to be stable in the gap (but no starting structure put a second hole into the first one's distortion).", "Counting from the valence-band top, the study from r²SCAN's energies, in HSE06's gap of 3.2 eV, has (0/−1) at 0.53 eV. That puts (0/−1) 2.72 eV below HSE06's conduction-band bottom. That study's energy at a charge of 0 isn't plain r²SCAN's, whose self-interaction tends to spread a carrier. The trapped hole's energy is taken from its orbital, as calculated in the same structure without that carrier.", "At a charge of −1, it has 4 O at 2.05 to 2.19 Å and 1 Se at 2.82 Å, where Y had 4 O at 2.23 to 2.33 Å and 3 Se at 2.93 to 3.06 Å (of which 2 Se are now 3.39 Å away), and lies 0.3 Å off the site. At a charge of 0, with one unpaired electron and 79% of the atoms' spin on two Se, it has 4 O at 2.03 to 2.13 Å and 1 Se at 2.81 Å, where Y had 4 O at 2.23 to 2.33 Å and 3 Se at 2.93 to 3.06 Å (of which 2 Se are now 3.36 to 3.75 Å away), and lies 0.4 Å off the site.", "With self-interaction taken out, the study in r²SCAN traps a hole 0.53 eV from the valence-band top, at a charge of 0. Methods can differ by half an eV or more on such a carrier, even on one structure."]}, "run_times": {"this_property": ["Our DFT code, r²SCAN DFPT permittivity and Born charges with their ground state (10 atoms, 54 k-points, further k-points of its own for the field's response): 19 s on 16 vCPUs (AMD EPYC).", "Our DFT code, RPA@r²SCAN dielectric matrix at one q-point with its ground state (10 atoms, 4 k-points, 717 empty bands, 150 eV screening cutoff): 13 s on 16 vCPUs (AMD EPYC).", "Our DFT code, DD-RSH-CAM single point (10 atoms, 54 k-points): 57 s on 16 vCPUs (AMD EPYC).", "Our DFT code, DD-RSH-CAM's screened stand-in single point with band energies (10 atoms, 54 k-points, bands at 3 k-points): 69 s on 16 vCPUs (AMD EPYC).", "Our DFT code, r²SCAN single point (10 atoms, 54 k-points): 9 s on 4 vCPUs (AMD EPYC).", "Our DFT code, HSE06 single point with band energies (10 atoms, 54 k-points, bands at 3 k-points): 46 s on 16 vCPUs (AMD EPYC).", "Our DFT code, r²SCAN single point with band energies (10 atoms, 120 k-points, bands at 4 k-points): 12 s on 4 vCPUs (AMD EPYC).", "Our DFT code, r²SCAN DFPT Γ-point phonons, permittivity and Born charges with their ground state (10 atoms, 54 k-points, further k-points of its own for the field's response): 26 s on 16 vCPUs (AMD EPYC).", "pydefect, finite-size charge corrections, 17 runs: 2 to 4 s each on 4 vCPUs (AMD EPYC), summing to 43 s.", "Its runs, timed or not, include those on the perfect crystal, and the semilocal search for the defect's structures."]}}